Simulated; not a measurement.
{"formula": "Cs3Ca2Br7", "space_group": "I4/mmm", "property": "band gap", "method": {"name": "HSE06, without phonons or spin–orbit coupling, but for the values that name the coupling", "program": "dft"}, "notes": ["Coordinates of k are in the reciprocal axes of the conventional cell."], "structure": {"cell": {"a": 5.637, "c": 29.047}, "sites": [["Cs", "2a", 0, 0, 0], ["Cs", "4e", 0, 0, 0.1814], ["Ca", "4e", 0, 0, 0.4012], ["Br", "2b", 0, 0, 0.5], ["Br", "4e", 0, 0, 0.3036], ["Br", "8g", 0, 0.5, 0.0946]], "relaxed_in": "r²SCAN+rVV10", "starting_structure": "a calculated one, made by putting other elements into a structure from the Materials Project or the Crystallography Open Database and relaxing it with the learned potential PET-OMat"}, "values": {"band_gap_eV": 5.63, "gap_type": "indirect", "valence_top_at": "zone-boundary point k = (0.5, 0.5, 0)", "conduction_bottom_at": "Γ", "least_direct_gap_eV": 5.82, "least_direct_gap_at": "Γ", "band_gap_with_spin_orbit_eV": 5.56}, "ground_state": {"method": "r²SCAN+rVV10", "program": "dft", "energy_above_hull_meV_per_atom": 3, "band_gap_eV": 5.03, "magnetic_order": "none"}, "notes_on_the_results": {"notes": ["The gap with spin–orbit coupling is HSE06's, less the 0.07 eV that the coupling takes from the gap in r²SCAN on this structure."], "on_the_method": {"known_error": "In our tests on ten ionic halides to which it gave 4 to 6 eV, HSE06 was 1.1 to 2.6 eV narrower than the measured band gap."}}, "run_times": {"this_property": ["HSE06 single point with band energies (12 atoms, 25 k-points, bands at 5 k-points): 21 s on 16 vCPUs (Intel Xeon).", "r²SCAN single point, 2 runs (12 atoms): 9 s (25 k-points) and 14 s (100 k-points) on 4 vCPUs (Intel Xeon).", "r²SCAN single point with band energies, 2 runs (12 atoms, 25 k-points): 12 s (bands at 7 k-points) and 22 s (bands at 30 k-points) on 4 vCPUs (Intel Xeon).", "r²SCAN+SOC single point with band energies (12 atoms, 25 k-points, with a search for the band edges over many further k-points): 11 s on 16 vCPUs (Intel Xeon).", "Together these used 12 vCPU-minutes.", "Of these, the runs added for a study of the band edges with spin–orbit coupling (methods run: r²SCAN, r²SCAN+SOC) used 6.7 vCPU-minutes.", "A calculation may also rest on runs that weren't added for it."]}}